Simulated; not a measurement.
{"formula": "BaLa3Ag4", "space_group": "P4/mmm", "property": "orbital make-up of the electronic states", "method": {"name": "r²SCAN, with Löwdin's projections of the states", "program": "our DFT code", "known_error": "In our tests on 61 crystals, our DFT code and VASP agreed within 0.05 eV on a centre and 1 point on a share nine times in ten, but another choice of orbitals often changes a share by 10 to 60% of itself, and typically moves a centre by 0.1 eV, or by 0.3 for an early metal's d and 0.7 for a metal's p."}, "notes": ["Our DFT code projects the states on free atoms' orbitals, made orthogonal by Löwdin's method, and our own script averages over energy, so counts and shares are approximate.", "A shell's centre is the mean energy of the middle 80% of its filled states, over all its element's atoms, and its marks are the means around their 10% and 90% points. Its count includes its share of the bonds, so a formally empty shell has one too.", "Energies are from the Fermi level, and states are counted down to −12 eV, or −17 for Ba 5p and La 5d. A shell may have gaps between its marks, so its centre is a mean and needn't be a level. Weight in a distant band can pull a mark far out, and the centre too.", "Densities of states are of both spins, and are converged to about 5%, except beside narrow peaks and in dips. Those at the Fermi level are averaged over about 0.1 eV, so beside a steep edge they take in its tail.", "The rest of the states lies in shells that aren't named, such as most elements' outer s, or in no orbital, as between the atoms. Most metals' empty p shells aren't projected on, so their neighbours' counts and shares take in part of that weight.", "The empty d shell of Ba is projected on for the shares, and not for the counts.", "The d shells of Ba and La are wide enough to take in part of the neighbours' states, so their weight in the filled states and at the Fermi level can be too high.", "The f shell of La is empty in the free atom, so its count is mixed in from other states, and its weight in the filled states and at the Fermi level depends much on the projection.", "These states are calculated without spin–orbit coupling, which would split Ba 5p."], "values": {"filled_shells": {"Ba 5p": {"electrons_per_atom": 5.9, "centre_eV": -14.0, "lower_mark_eV": -14.0, "upper_mark_eV": -14.0}, "La 5d": {"electrons_per_atom": 2.4, "centre_eV": -1.64, "lower_mark_eV": -4.9, "upper_mark_eV": -0.2}, "La 4f": {"electrons_per_atom": 0.1, "centre_eV": -1.48, "lower_mark_eV": -5.0, "upper_mark_eV": -0.1}, "Ag 4d": {"electrons_per_atom": 9.8, "centre_eV": -4.98, "lower_mark_eV": -5.2, "upper_mark_eV": -4.7}}, "states_at_the_fermi_level_per_eV_per_atom": 0.77, "mean_states_per_eV_per_atom_in_ranges_from_the_fermi_level": {"−1.5 to 0 eV": 0.57, "−0.3 to 0 eV": 0.96, "0 to 0.3 eV": 0.73, "0 to 1.5 eV": 1.6}, "shares_at_the_fermi_level_percent": {"La 5d": 52, "Ba 5d": 12, "La 4f": 7, "Ag 4d": 4, "the rest": 26}, "states_at_the_fermi_level_per_eV_per_atom_of_its_element": {"Ba 5d": 0.76, "La 5d": 1.06, "La 4f": 0.13, "Ag 4d": 0.059}}, "structure": {"cell": {"a": 5.494, "c": 7.694}, "sites": [["Ba", "1a", 0, 0, 0], ["La", "1b", 0, 0, 0.5], ["La", "1c", 0.5, 0.5, 0], ["La", "1d", 0.5, 0.5, 0.5], ["Ag", "4i", 0, 0.5, 0.2718]], "relaxed_in": "r²SCAN", "starting_structure": "a calculated one from the Alexandria database"}, "ground_state": {"method": "r²SCAN", "program": "our DFT code", "energy_above_hull_meV_per_atom": 45, "magnetic_order": "none"}, "notes_on_the_results": {"notes": ["Within 1.5 eV of the Fermi level the density of states, per eV and atom and averaged over about 0.1 eV, is highest (6.04) at the upper end of that range. Within 1.5 eV of the Fermi level it is lowest (0.091) at the lower end of that range."]}, "run_times": {"this_property": ["Our DFT code, r²SCAN single point with density of states, 2 runs (8 atoms, 245 k-points, 1,296-point k-mesh for the density of states): 17 to 19 s each on 16 vCPUs (AMD EPYC).", "Of these, the runs added for the analysis of the shells (methods run: r²SCAN) used 4.5 vCPU-minutes.", "Of these, the runs added for the analysis of the Fermi level (methods run: r²SCAN) used 5.1 vCPU-minutes.", "A calculation may also rest on runs that weren't added for it."]}}